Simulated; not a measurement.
{"formula": "BiCu3Co4O12", "space_group": "Im-3", "property": "spin–orbit splittings at the band edges", "method": {"name": "r²SCAN with spin–orbit coupling", "program": "dft", "known_error": "In our tests on 11 semiconductors with no atom heavier than tellurium, r²SCAN's split-off energies were typically 5% under the measured ones (in Carrier and Wei, arXiv:cond-mat/0403409), while its gaps are usually too narrow, and its spin splittings have had only one test against measurement (Sakano et al., arXiv:1205.3005)."}, "notes": ["The bands, and so the gap, were made self-consistent with spin–orbit coupling, with no atom moved.", "The crystal has an inversion, which with time reversal keeps every level twofold, so no band's spins are split.", "The remaining notes are on the crystal's structure and ground state.", "r²SCAN binds monovalent Cu in oxides too weakly against divalent Cu and the metal, by about 0.1 eV for each Cu atom in our test against measurement. So it makes Cu₂O unstable against CuO and Cu, though the real one is stable.", "r²SCAN+U puts Cu's and Ag's filled d levels too high, so such a compound's gap is typically 0.8 to 1.5 eV too narrow, and can close."], "caution": "The crystal's structure or ground state is in some doubt; see the notes after the results.", "values": {"r²SCAN_gap_without_the_coupling_eV": 0.14, "r²SCAN_gap_with_the_coupling_eV": 0.11, "valence_top_at": "Γ", "conduction_bottom_at": "Γ", "valence_spin_splitting_meV": 0, "valence_spin_splitting_coefficient_α_eV_Å": 0, "conduction_spin_splitting_meV": 0, "conduction_spin_splitting_coefficient_α_eV_Å": 0}, "structure": {"cell": {"a": 7.136}, "sites": [["Bi", "2a", 0, 0, 0], ["Cu", "6b", 0, 0.5, 0.5], ["Co", "8c", 0.25, 0.25, 0.25], ["O", "24g", 0, 0.1755, 0.3099]], "relaxed_in": "r²SCAN+U (U = 2.3 eV on Co)", "starting_structure": "a calculated one from the Alexandria database"}, "ground_state": {"method": "r²SCAN+U", "program": "dft", "energy_above_hull_meV_per_atom": 35, "magnetic_order": "none"}, "notes_on_the_results": {"notes": ["Without the coupling, the conduction edge at Γ is a threefold level. With it, the second pair of levels there lies under 1 meV higher than the first, and the third 40 meV higher. The closest fit to one threefold level has a split-off energy of 40 meV, with the reverse of the coupling's sign in p orbitals. That doesn't count as a value, since without the coupling another level lies 479 meV higher, and the coupling here may be strong enough to mingle the two.", "Without the coupling, the valence edge isn't a threefold level that lies clear of the other bands, so it gets no split-off energy.", "The remaining notes are on the crystal's structure and ground state.", "One compound that might be among its lowest competing phases, Cu₅Co₁₉O₃₂ (structure by analogy, space group R3m, with 56 atoms in its primitive cell), went uncalculated, so the energy above the hull may be too low."]}, "run_times": {"this_property": ["r²SCAN single point, 2 runs (20 atoms): 7 s (4×4×4 k-mesh) and 11 s (6×6×6 k-mesh) on 4 vCPUs (Intel Xeon).", "r²SCAN single point with band energies (20 atoms, 5×5×5 k-mesh, bands at 59 k-points): 8 s on 16 vCPUs (AMD EPYC).", "r²SCAN single point with band energies (20 atoms, 5×5×5 k-mesh, bands at 2 k-points): 8 s on 4 vCPUs (Intel Xeon).", "r²SCAN+SOC single point with band energies (20 atoms, 5×5×5 k-mesh, with a search for the band edges over many further k-points): 11 s on 16 vCPUs (AMD EPYC).", "Together these used 6.8 vCPU-minutes."]}}